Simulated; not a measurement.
{"formula": "SrMgSn3", "space_group": "I-4m2", "property": "Bader charges", "method": {"name": "r²SCAN, with Bader's analysis of the density", "program": "our DFT code", "known_error": "In our tests on over 100 crystals, our DFT code's and VASP's mean charges of an element differed by 0.01 e in the median, and by about 0.3 e at most, in perchlorates, where our DFT code's match a calculation with all the electrons."}, "notes": ["Sites are numbered by element in the order of the structure's list, and are given only where an element's atoms differ by 0.05 e or more.", "A Bader charge is not an oxidation state: in a salt it's usually smaller, and in an alloy it also counts how the atoms share the space.", "Our own script averages the atoms' charges, and gives any maximum of the density on a bond between two like atoms of a non-metal or metalloid to those atoms.", "Electrons between the atoms, as in an electride, count as an atom's unless the density has a maximum there.", "The values leave out spin–orbit coupling.", "The remaining notes are on the crystal's structure and ground state.", "r²SCAN puts grey tin, the reference for Sn, about 0.1 eV per atom too far below white tin, the metal (against the real difference in Mehl et al., arXiv:2010.07168). So a metal's formation energy can be about 0.1 eV too high for each Sn atom, as our fit to measured intermetallics also finds, with a wide scatter. That changes its energy above the hull only where elemental Sn is a competing phase."], "values": {"mean_charges_e": {"Sr": 1.41, "Mg": 1.5, "Sn": -0.97}, "charges_of_unlike_sites_e": {"Sn1": -0.57, "Sn2": -1.17}, "mean_basin_volumes_Å3": {"Sr": 22.4, "Mg": 8.3, "Sn": 39.4}}, "structure": {"cell": {"a": 4.622, "c": 13.95}, "sites": [["Sr", "2a", 0, 0, 0], ["Mg", "2c", 0, 0.5, 0.25], ["Sn", "2d", 0, 0.5, 0.75], ["Sn", "4e", 0, 0, 0.391]], "relaxed_in": "r²SCAN", "starting_structure": "a calculated one from the Alexandria database"}, "ground_state": {"method": "r²SCAN", "program": "our DFT code", "energy_above_hull_meV_per_atom": 104, "magnetic_order": "none"}, "run_times": {"this_property": ["Our DFT code, r²SCAN single point with Bader charges (5 atoms, 576 k-points): 11 s on 4 vCPUs (AMD EPYC)."]}}